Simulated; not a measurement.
{"material": "amorphous SiO₂/largely crystalline HfO₂ with an oxide layer of 50% Al and 50% Ti, at 3.6×10¹⁴ cations/cm²", "family": "thinner and thicker dipole layers between amorphous silica and largely crystalline hafnia", "design": {"dopant": "Al", "codopant": "Ti", "share": 50, "cations": 4}, "added_cations_1e14_per_cm2": {"Al": 1.81, "Ti": 1.81}, "method": "Learned potentials made this structure. NEP89 quenched the two films, and PET-MAD relaxed them, and then, with every mass set to 25 u, melted the middle of the stack at 5000 K, held it at 3200 K for 4.5 ps, cooled it to 1400 K in 9 ps and then to 100 K, and relaxed it. r²SCAN at 500 eV (PAW, Γ point, dipole correction) then relaxed it for up to 12 steps, towards 0.12 eV/Å. Atoms tagged 0 stayed where the potentials put them, and those tagged 2 moved as one body. The undoped stacks' and crystalline oxides' values were calculated beforehand in the DFT code, with the same PAW files. A threshold shift is the vacuum step of a blank, which is the same stack with a layer of HfO₂, less this stack's. The blank's layer has as many cations as this one. What HSE06 adds to the blank is taken from a blank with eight. No cell was tested for whether bonds still join the silica to the hafnia.", "check_against_measurements": "At this dose the method failed its check. With La, Al and Y, mean shifts from the blank were 0.165 V off, where predicting no shift gives 0.166, though the three came out in the measured order. From the stack with no layer, which wasn't the check's zero, they were 0.05 V off. The measured values were interpolated or scaled from other doses, and the other elements and quantities are unchecked at this one. Measured with Al alone, in other stacks: +40 mV for each 10¹⁴/cm² (Suarez-Segovia et al., IEEE Electron Device Letters), and +0.12 V for 0.56 nm of its oxide (Zheng et al., IEEE Transactions on Electron Devices, 2022). Measured with Ti alone, in other stacks: about +0.25 V for 1 nm of its oxide (Maeng et al., Applied Physics Letters 96, 082905, 2010).", "limits": "There is no silicon channel, gate metal or fixed charge, and the layer was put at the interface by hand. The potentials have no explicit long-range electrostatics. PET-MAD's energies favour large dipoles more than r²SCAN's do, so it probably exaggerates differences between layers. The slab's free faces can set its gap. The melt's height is fixed by an assumed volume for each oxide, which the added thickness mostly repeats.", "note": "This is one small glass. Its step scatters from glass to glass by 0.6 to 1.2 V, depending on the layer, so only the mean of many is a prediction. A state's shares are as the DFT code divides it among the atoms, and another division would give other shares.", "zero_of_the_shifts": "The blank only adds HfO₂ to HfO₂, which should shift nothing, yet its vacuum step lies 0.21 ± 0.05 V from that of the stack with no layer, for an unknown cause. So the zero of these shifts is unsure by about that much, and those from the blank were mostly more negative than the measured ones.", "threshold_shift_of_all_cells_V": {"mean": 0.027, "standard_error": 0.071, "cells": 127, "mean_from_the_stack_with_no_layer": 0.244}, "r2SCAN": {"vacuum_step_hafnia_less_silica_eV": -1.248, "slab_gap_eV": 3.587, "highest_filled_state_shares": {"O": 0.93, "Si": 0.0, "Hf": 0.04, "Ti": 0.02, "Al": 0.01}, "lowest_empty_state_shares": {"O": 0.19, "Si": 0.01, "Hf": 0.02, "Ti": 0.78, "Al": 0.0}, "threshold_shift_V": -0.367, "largest_force_left_eV_per_angstrom": 0.119, "dopants": {"Al": {"effective_coordination_number": 3.92, "oxygen_bond_angstrom": 1.792, "share_of_its_oxygens_on_Si": 0.38, "share_of_its_oxygens_on_Hf": 0.88}, "Ti": {"effective_coordination_number": 3.96, "oxygen_bond_angstrom": 1.86, "share_of_its_oxygens_on_Si": 0.4, "share_of_its_oxygens_on_Hf": 0.8}}, "Si_O_Si_bridges": 43, "oxygens_on_one_Si": 10, "O_O_bonds": 0}, "structure_from_the_learned_potentials": {"cell_angstrom": [10.5, 10.5, 28.0], "elements": "O O Si O O O O Si O O O Si O O O Si O Si Si O O O O O O O Si O Si Si O O O Si O O Si O Si O Si O O O O Si O O Si O Si O O O O Si O O Si O O Si Si O O Si Si O Si Si O O O O Hf O O O O O O O O O Hf Hf O Hf Hf O O Hf O Hf O O O Hf O Hf Hf O O O O O O Hf Hf O O O Hf Hf O O Hf O Hf O O Hf O O O Hf O O O O Hf Hf O Hf O O O Hf O O O O Hf Hf O Ti O O Al O O Al Ti O O", "tags": "10001001100001100100101100100110101011111001100111110011100001001111001122121112221222121112211211212121222122111212121122221221111222112111212111111111111", "positions_angstrom": [[6.451, 8.96, 10.118], [10.329, 9.98, 5.676], [3.38, 1.358, 6.379], [6.757, 5.049, 8.573], [0.906, 9.514, 10.099], [6.169, 8.656, 5.876], [4.841, 9.188, 8.058], [3.905, 9.07, 12.247], [3.068, 5.468, 12.179], [3.032, 5.545, 5.451], [8.821, 7.913, 5.752], [7.364, 7.682, 6.419], [7.902, 3.769, 6.604], [7.959, 6.792, 10.603], [3.133, 2.09, 10.572], [0.332, 0.782, 6.494], [10.494, 8.426, 7.784], [4.21, 2.064, 9.366], [10.331, 9.633, 8.873], [9.469, 2.91, 8.6], [9.356, 4.538, 10.76], [4.723, 3.605, 9.2], [4.935, 5.927, 10.436], [5.392, 0.937, 9.558], [10.488, 4.592, 6.896], [1.016, 7.548, 5.485], [10.258, 3.592, 9.86], [3.54, 8.05, 6.113], [9.413, 3.357, 7.039], [4.524, 6.124, 12.001], [1.133, 5.521, 13.819], [0.295, 0.471, 8.098], [10.426, 9.185, 12.66], [10.304, 8.426, 6.154], [9.44, 4.413, 15.047], [1.853, 0.997, 6.058], [1.103, 9.644, 11.684], [5.407, 5.443, 13.166], [2.362, 4.624, 13.373], [8.063, 2.374, 13.976], [1.823, 2.123, 11.529], [9.912, 2.078, 6.172], [6.963, 6.157, 6.115], [6.795, 4.294, 10.948], [0.92, 4.614, 9.364], [3.625, 4.202, 6.217], [1.872, 6.428, 7.616], [2.311, 8.751, 12.355], [7.741, 8.128, 9.605], [4.072, 9.648, 10.737], [5.755, 4.693, 9.783], [1.579, 0.646, 12.135], [3.558, 1.579, 7.986], [3.666, 2.724, 5.527], [1.972, 3.174, 12.738], [5.19, 9.801, 9.556], [4.352, 9.992, 13.521], [4.324, 0.111, 5.912], [2.386, 6.914, 6.132], [5.187, 4.408, 6.584], [7.48, 7.823, 8.018], [8.052, 5.268, 11.327], [4.714, 9.126, 6.457], [2.556, 3.998, 7.44], [9.796, 0.204, 14.784], [8.113, 3.981, 14.179], [3.789, 10.245, 15.035], [0.469, 2.423, 10.69], [6.7, 4.818, 6.961], [1.29, 4.928, 7.852], [8.16, 5.086, 12.945], [8.921, 9.274, 9.608], [6.424, 5.779, 22.485], [1.174, 8.533, 20.724], [0.624, 9.303, 14.527], [1.165, 5.805, 20.533], [6.761, 4.279, 15.13], [0.928, 10.085, 16.824], [6.493, 1.95, 18.703], [4.678, 8.535, 20.713], [4.676, 0.56, 20.528], [6.424, 0.529, 22.48], [6.291, 7.231, 18.377], [2.921, 5.78, 22.479], [9.926, 9.653, 21.022], [8.172, 1.816, 22.118], [2.859, 4.968, 18.858], [8.172, 7.064, 22.115], [1.235, 0.93, 18.273], [1.202, 2.525, 16.706], [3.354, 4.336, 14.686], [4.674, 1.817, 22.111], [4.672, 3.283, 20.722], [4.774, 0.746, 18.28], [6.335, 4.668, 18.914], [9.923, 8.217, 22.549], [0.663, 5.216, 16.659], [8.224, 0.81, 18.448], [6.421, 8.22, 22.537], [4.638, 5.98, 18.4], [4.673, 7.07, 22.106], [8.158, 2.129, 16.663], [6.421, 2.97, 22.546], [8.182, 4.645, 17.268], [1.169, 3.28, 20.722], [9.921, 5.776, 22.485], [8.18, 8.53, 20.724], [9.942, 8.584, 17.42], [9.919, 4.399, 21.015], [9.92, 2.968, 22.542], [10.412, 7.655, 15.303], [9.945, 1.929, 18.493], [7.996, 6.197, 18.464], [2.92, 4.401, 21.015], [9.896, 9.913, 18.963], [2.927, 8.219, 22.536], [1.099, 5.976, 18.476], [9.927, 0.527, 22.494], [9.928, 3.524, 17.115], [1.328, 7.777, 17.64], [2.921, 2.969, 22.542], [2.926, 9.652, 21.011], [8.179, 0.554, 20.537], [4.675, 5.804, 20.529], [10.145, 4.52, 18.896], [1.172, 1.816, 22.114], [2.928, 0.528, 22.479], [2.95, 9.925, 18.698], [4.786, 4.652, 16.785], [6.389, 9.888, 18.59], [6.507, 3.429, 17.258], [6.424, 4.401, 21.016], [8.17, 3.276, 20.722], [1.17, 7.066, 22.113], [8.388, 10.027, 16.922], [3.066, 1.929, 18.203], [8.171, 5.804, 20.533], [3.196, 2.843, 16.248], [5.781, 7.081, 15.527], [2.614, 9.101, 15.286], [1.169, 0.558, 20.533], [3.795, 7.448, 17.523], [6.43, 9.652, 21.011], [6.588, 8.71, 16.701], [5.061, 2.068, 16.663], [8.15, 0.804, 15.14], [4.593, 9.928, 16.483], [6.873, 10.063, 15.051], [2.721, 8.8, 17.229], [3.148, 1.228, 15.103], [9.79, 7.106, 18.81], [0.078, 5.842, 15.112], [5.31, 5.47, 14.992], [8.241, 7.533, 16.858], [4.674, 7.683, 12.345]]}, "structure_after_r2SCAN": {"cell_angstrom": [10.5, 10.5, 28.0], "elements": "O O Si O O O O Si O O O Si O O O Si O Si Si O O O O O O O Si O Si Si O O O Si O O Si O Si O Si O O O O Si O O Si O Si O O O O Si O O Si O O Si Si O O Si Si O Si Si O O O O Hf O O O O O O O O O Hf Hf O Hf Hf O O Hf O Hf O O O Hf O Hf Hf O O O O O O Hf Hf O O O Hf Hf O O Hf O Hf O O Hf O O O Hf O O O O Hf Hf O Hf O O O Hf O O O O Hf Hf O Ti O O Al O O Al Ti O O", "tags": "10001001100001100100101100100110101011111001100111110011100001001111001122121112221222121112211211212121222122111212121122221221111222112111212111111111111", "positions_angstrom": [[6.447, 9.015, 10.104], [10.329, 9.98, 5.676], [3.38, 1.358, 6.379], [6.757, 5.049, 8.573], [0.947, 9.531, 10.042], [6.169, 8.656, 5.876], [4.841, 9.188, 8.058], [3.832, 9.132, 12.158], [2.902, 5.661, 12.005], [3.032, 5.545, 5.451], [8.821, 7.913, 5.752], [7.364, 7.682, 6.419], [7.902, 3.769, 6.604], [7.944, 6.846, 10.546], [3.1, 2.098, 10.55], [0.332, 0.782, 6.494], [10.494, 8.426, 7.784], [4.2, 2.073, 9.365], [10.331, 9.633, 8.873], [9.469, 2.91, 8.6], [9.306, 4.553, 10.752], [4.723, 3.605, 9.2], [4.874, 5.984, 10.32], [5.4, 0.968, 9.55], [10.488, 4.592, 6.896], [1.016, 7.548, 5.485], [10.226, 3.606, 9.863], [3.54, 8.05, 6.113], [9.413, 3.357, 7.039], [4.407, 6.218, 11.863], [0.881, 5.627, 13.565], [0.295, 0.471, 8.098], [10.327, 9.279, 12.512], [10.304, 8.426, 6.154], [9.262, 4.572, 14.91], [1.853, 0.997, 6.058], [1.077, 9.687, 11.621], [5.245, 5.456, 13.0], [2.185, 4.803, 13.185], [7.839, 2.576, 13.779], [1.788, 2.155, 11.499], [9.912, 2.078, 6.172], [6.963, 6.157, 6.115], [6.748, 4.352, 10.933], [0.901, 4.613, 9.362], [3.625, 4.202, 6.217], [1.872, 6.428, 7.616], [2.253, 8.763, 12.27], [7.729, 8.182, 9.584], [4.013, 9.685, 10.647], [5.722, 4.726, 9.757], [1.563, 0.679, 12.136], [3.558, 1.579, 7.986], [3.666, 2.724, 5.527], [1.925, 3.29, 12.63], [5.185, 9.838, 9.531], [4.225, 10.121, 13.389], [4.324, 0.111, 5.912], [2.386, 6.914, 6.132], [5.187, 4.408, 6.584], [7.48, 7.823, 8.018], [8.006, 5.341, 11.258], [4.714, 9.126, 6.457], [2.556, 3.998, 7.44], [9.518, 0.379, 14.518], [7.921, 4.16, 14.053], [3.616, 10.449, 14.864], [0.42, 2.416, 10.677], [6.7, 4.818, 6.961], [1.29, 4.928, 7.852], [8.045, 5.306, 12.877], [8.916, 9.314, 9.594], [6.212, 6.068, 22.256], [0.962, 8.822, 20.496], [0.437, 9.535, 14.388], [0.954, 6.094, 20.304], [6.575, 4.469, 14.989], [0.66, 10.351, 16.552], [6.293, 2.196, 18.513], [4.466, 8.824, 20.484], [4.464, 0.848, 20.299], [6.212, 0.818, 22.252], [6.091, 7.473, 18.141], [2.709, 6.069, 22.25], [9.714, 9.942, 20.793], [7.96, 2.105, 21.889], [2.652, 5.223, 18.638], [7.961, 7.354, 21.886], [1.013, 1.167, 18.034], [1.011, 2.738, 16.496], [3.143, 4.598, 14.53], [4.462, 2.106, 21.882], [4.46, 3.572, 20.493], [4.574, 0.993, 18.078], [6.13, 4.931, 18.694], [9.712, 8.506, 22.321], [0.499, 5.451, 16.438], [8.022, 1.061, 18.222], [6.21, 8.509, 22.308], [4.436, 6.207, 18.178], [4.462, 7.358, 21.877], [7.956, 2.347, 16.459], [6.21, 3.259, 22.317], [7.99, 4.855, 17.09], [0.958, 3.569, 20.493], [9.709, 6.064, 22.256], [7.968, 8.818, 20.496], [9.72, 8.823, 17.204], [9.707, 4.688, 20.786], [9.708, 3.257, 22.314], [10.234, 7.849, 15.092], [9.742, 2.19, 18.29], [7.804, 6.436, 18.234], [2.708, 4.69, 20.786], [9.702, 10.183, 18.725], [2.715, 8.508, 22.307], [0.909, 6.245, 18.248], [9.715, 0.816, 22.265], [9.75, 3.762, 16.919], [1.118, 8.056, 17.438], [2.709, 3.258, 22.313], [2.715, 9.941, 20.782], [7.967, 0.843, 20.308], [4.463, 6.094, 20.3], [9.951, 4.804, 18.674], [0.96, 2.105, 21.885], [2.716, 0.817, 22.25], [2.716, 10.182, 18.465], [4.571, 4.839, 16.595], [6.187, 10.135, 18.394], [6.315, 3.649, 17.065], [6.212, 4.69, 20.787], [7.958, 3.565, 20.493], [0.959, 7.356, 21.885], [8.15, 10.252, 16.711], [2.868, 2.173, 17.992], [7.959, 6.093, 20.304], [3.011, 3.061, 16.055], [5.54, 7.251, 15.335], [2.43, 9.322, 15.134], [0.957, 0.847, 20.304], [3.576, 7.675, 17.336], [6.218, 9.941, 20.782], [6.386, 8.93, 16.516], [4.873, 2.28, 16.459], [7.906, 1.001, 14.93], [4.402, 10.14, 16.312], [6.622, 10.268, 14.846], [2.534, 9.03, 17.036], [2.979, 1.432, 14.908], [9.585, 7.368, 18.587], [-0.114, 6.035, 14.889], [5.09, 5.642, 14.818], [8.036, 7.753, 16.617], [4.634, 7.761, 12.259]]}, "run_times": ["melt and quench of 2 cells with the learned potential PET-MAD, 64 runs (155 atoms): 1,878 to 4,129 s each on 4 vCPUs (AMD EPYC, Intel Xeon).", "r²SCAN relaxation, 128 runs (155 atoms): 105 to 705 s each on 16 vCPUs (AMD EPYC, Intel Xeon).", "HSE06 single point, 4 runs (155 atoms): 358 to 824 s each on 16 vCPUs (AMD EPYC, Intel Xeon)."]}